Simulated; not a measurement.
{"step": "TiCpCl3* → TiCpCl2* + Cl*", "covered_by": "H*, 19 in the cell, or 13.9 a nm²", "abbreviations": {"Cp": "cyclopentadienyl, C5H5"}, "face": "C54-TiSi₂(111)", "about": "Part of a network of reactions for the thermal atomic layer deposition of TiSi2 on itself. The slab was cut from the crystal at rev-vdW-DF2's lattice (a = 4.805, b = 8.267, c = 8.541 Å), and is 6.9 Å thick, with its lowest 42% of atoms held and Si outermost. In rev-vdW-DF2 it had the lowest surface energy of 26 endings of 9 low-index faces that aren't polar, each in its smallest cell, at chemical potentials midway between those of the film's equilibria with its two neighbouring solids. In rev-vdW-DF2's tests of this slab with Cl, CO and an adatom, a finer k-mesh than the energies' moved an energy of adsorption by up to 0.01 eV (1.1%), a wider cell (where the site was the same) by 0.006 eV (0.5%), and more held layers by 0.04 eV (3.5%), where the percentages are of those energies' mean size. The film is taken to be this form of the crystal, though it may grow in another, or be amorphous.", "method": "Plane-wave PAW DFT in our DFT code. rev-vdW-DF2 made the structures and vibrations, from starts that learned potentials proposed, and r²SCAN+rVV10, optB88-vdW and RPBE are single points on those structures. optB88-vdW is close kin to rev-vdW-DF2, so their agreement shows little. RPBE has no dispersion, so it binds large fragments too weakly, to the slab and to each other. A star marks what is adsorbed. Energies are electronic, with no zero-point energy unless they say so. PET-MAD ran with D3 dispersion. The slab is Ti24Si48, with its lowest 30 atoms held, in a cell of 1.36 nm² by 27.5 Å, with a dipole correction. Its k-mesh is 2×2 shifted for structures and 3×3 for energies, which are extrapolated from a Gaussian smearing of 0.2 eV. Each energy had a search for lower electronic states. rev-vdW-DF2's also tested for a magnet, and the other methods have spin only where it found one. In a bond or a structure the slab's atoms are marked (s) and the layer's (l), and z is from the slab's highest atom under the layer alone. Atoms count as bonded within 1.22 times the sum of their covalent radii plus 0.1 Å, and hollows of different stacking aren't told apart. Wavenumbers are with the slab held still, so by the reduced mass the stretch of a bond to one of its atoms is too low, by up to about half where that atom is much the lighter. The layer is held still too, so the stretch of a heavy atom's bond to one of its light atoms can be several times too low. The layer's copies are spectators, and whatever the equation names is added to them. Every structure has that same count, which stay whole on the slab but are arranged anew, and its energy is taken against the layer alone, as its own search arranged it, which needn't be the lowest way. What is added can squeeze the spectators into the rest of a small cell, which can cost more than on a wide face at this coverage. Only a metal atom that is added, bare or in a complex, may bond to spectators, and not if one of its ligands is their like. Any other bond to one counts as another species, and so as another step. Whether such a layer would form, or last at a process's temperature, isn't tested here. Each reactant and product is at its lowest found, in a cell of its own with the whole layer. But TiCpCl3* was sought by landing the free molecule, so a lower form may lie behind a barrier. A path may pass through such a form, and the values still count from the given one.", "the_layer_alone_in_rev-vdW-DF2": {"copies_by_their_bonds": {"H to 1 Si and 1 Ti": 13, "H to 1 Si": 6}, "it_rebuilds_the_face": "It moves atoms of the slab by up to about 1.3 Å."}, "search": "The learned potential PET-MAD began 18 scans and 40 guesses with the bonds half made, tried tops in 128 further arrangements of the spectators, and refined the lowest. DFT tried 3 of its lowest paths, and a lower one may exist. Moves between sites, of the spectators too, are taken to be faster than the step.", "known_errors": ["Against 15 barriers of small molecules on Ru, Rh, Ir and NiAl, derived from measurements (three are those of functionals that match molecular beams, one of them RPBE), the mean absolute error was 0.41 eV (46% of the mean size) in rev-vdW-DF2, 0.50 (55%) in r²SCAN+rVV10, 0.35 (39%) in optB88-vdW and 0.16 (18%) in RPBE. On average rev-vdW-DF2 put the 7 from the gas 0.56 eV (77%) too low, the 5 splittings on the surface 0.29 eV (31%) too low and the 3 recombinations 0.28 eV (22%) too high. In rev-vdW-DF2, 29 differences between them of over 0.2 eV (0.87 on average) were 58% off, and 86% had the right sign. So rev-vdW-DF2 missed our pass mark (0.2 eV and 25%, with differences under 50% off and 85% right in sign). RPBE met it. Trends between faces are barely tested. No measured case had a halogen, a precursor or a large ligand, or was on Mo or a silicide.", "In all 26 whole reactions that were checked against tabulated enthalpies (of metal halides, carbonyls and RuO₄), all four methods put the way from the gaseous precursor to the film too far uphill, by a mean 1.6 to 1.9 eV a molecule (47% to 57% of the mean size). Their spread doesn't show this error, and how it's shared among the steps is unknown.", "That check is of clean faces. Among spectators only two values were checked, water's binding among O on Ru and CO's barrier to burning among O on Rh (with 0.44 of a layer, against the measured 0.5), and the mean absolute error was 0.18 eV (20% of the mean size) in rev-vdW-DF2, 0.33 (37%) in r²SCAN+rVV10, 0.18 (21%) in optB88-vdW and 0.27 (30%) in RPBE. These are too few for a pass.", "A lower arrangement may exist. A fragment that is no step's reactant has seldom had such a start.", "Of 161 random states and tops on covered faces, a search twice as long from another seed found one lower by over 0.1 eV for 29 (18%), by 1.12 eV at most, and only a higher one for 25. It found one for 1 of the 2 that had none.", "In 14 random cases with no spin in the narrower cells, VASP's r²SCAN+rVV10 gave the saddles' heights over their two ends within 0.008 eV of this program's on average (1.0% of their mean size), and 0.04 eV at worst."], "outcome": "The top is a saddle that was converged on DFT's forces, with a negative curvature along its mode. DFT relaxations from its two sides gave the structures before and after it. Those could stop at 0.05 eV/Å, so either may be a shelf and no true minimum.", "top_above_the_reactants_eV": {"covered": {"rev-vdW-DF2": 0.84, "r²SCAN+rVV10": 0.87, "optB88-vdW": 0.87, "RPBE": 1.33, "range": "0.49 eV, 50% of their mean size (0.03 eV without RPBE)"}}, "top_above_the_free_molecule_eV": {"covered": {"rev-vdW-DF2": 0.26, "r²SCAN+rVV10": 0.27, "optB88-vdW": 0.14, "RPBE": 1.66, "range": "1.52 eV, 261% of their mean size (0.13 eV without RPBE)", "signs": "agree"}}, "rates": {"about": "By transition-state theory, at kT/h over the highest in free energy of the top and the two sides, with no tunnelling, diffusion or count of equivalent paths. Where two fragments meet, a constant is per site, and is to be multiplied by both coverages. The adsorbate's atoms vibrate harmonically on a rigid slab, with imaginary modes and those under 50 cm⁻¹ raised to that, which understates the entropy of what is loosely bound. They leave out the layer's own vibrations and the entropy of its arrangements. The products apart have no energy here, so no rise to them is counted.", "°C": [200, 300, 400], "forward": {"rev-vdW-DF2_zero_point_change_to_the_top_eV": -0.01, "rev-vdW-DF2_prefactor_over_the_top_at_300_°C_per_s": "4.8e+11", "log10_rate_constant_per_s": {"rev-vdW-DF2": [2.8, 4.4, 5.5], "r²SCAN+rVV10": [2.5, 4.1, 5.3], "optB88-vdW": [2.5, 4.1, 5.2], "RPBE": [-2.4, 0.0, 1.8], "range": [5.2, 4.4, 3.7], "range_without_RPBE": [0.3, 0.3, 0.3]}}, "from_the_gas": {"about": "Of an ideal gas that is trapped at every collision, and then either leaves or takes this step, on 15 sites a nm². It assumes a free way to where the path begins, which may be a ready hole in the layer, so the real chance may be orders of magnitude lower.", "collisions_per_site_and_s_at_10_Pa": [5500.0, 5000.0, 4600.0], "log10_chance_per_collision_if_the_way_in_is_free": {"rev-vdW-DF2": [-9.0, -8.3, -7.8], "r²SCAN+rVV10": [-9.0, -8.3, -7.8], "optB88-vdW": [-7.6, -7.2, -6.8], "RPBE": [-23.9, -20.6, -18.2], "range": [16.3, 13.4, 11.4], "range_without_RPBE": [1.4, 1.1, 1.0]}}}, "in_rev-vdW-DF2": {"apart": {"TiCpCl3*": "it lies clear of the slab"}, "along_the_path": {"before": {"eV_against_the_top_on_the_structures_mesh": -0.7, "parting_Ti1–Cl12_Å": 2.23, "bonded": "it lies clear of the slab"}, "top": {"eV_against_the_top_on_the_structures_mesh": 0.0, "parting_Ti1–Cl12_Å": 3.15, "bonded": "Ti to 1 Si; Cl to 1 Si; Ti to a spectator's H"}, "after": {"eV_against_the_top_on_the_structures_mesh": -0.09, "parting_Ti1–Cl12_Å": 4.27, "bonded": "Cl to 1 Si; Ti to a spectator's H"}}, "at_the_top": {"bonds_to_the_slab_Å": {"Ti1–Si(s)": [2.95], "Cl12–Si(s)": [2.24]}, "own_bonds_Å": {"Ti1–C2": 2.4, "Ti1–C4": 2.38, "C2–C4": 1.42, "Ti1–C6": 2.34, "C4–C6": 1.42, "Ti1–C8": 2.32, "C6–C8": 1.42, "Ti1–C10": 2.36, "C2–C10": 1.42, "C8–C10": 1.42, "Ti1–Cl13": 2.28, "Ti1–Cl14": 2.26}, "bader_charge_e": -0.38, "bader_charges_e": {"Ti1": 1.73, "C2": -0.12, "C4": -0.14, "C6": -0.12, "C8": -0.13, "C10": -0.12, "Cl12": -0.71, "Cl13": -0.57, "Cl14": -0.57}, "work_function_eV": {"the_layer_alone": 4.65, "with_it": 4.43}, "moment_of_the_cell_μB": 0.38, "wavenumbers_cm-1": "18i 41 52 62 72 80 96 111 142 149 160 176 230 280 283 343 378 406 590 596 808 821 828 831 832 903 913 1010 1014 1057 1061 1127 1254 1359 1365 1427 1431 3127 3140 3149 3158 3166", "to_the_nearest_spectators_Å": ["Ti1–H(l) 1.99", "Ti1–H(l) 2.34", "Cl12–H(l) 2.78"], "structure_Å": "Ti1 0.00 0.00 2.61; C2 1.63 1.63 3.28; H3 2.49 1.85 2.66; C4 0.36 2.27 3.22; H5 0.08 3.07 2.53; C6 -0.48 1.67 4.18; H7 -1.53 1.90 4.35; C8 0.25 0.64 4.83; H9 -0.13 -0.04 5.59; C10 1.56 0.62 4.27; H11 2.35 -0.08 4.53; Cl12 -2.28 1.70 1.25; Cl13 1.20 -1.93 2.49; Cl14 -1.96 -1.00 3.15; Si(s) 0.82 0.73 -0.13; Si(s) -2.31 1.66 -0.99; H(l) 1.40 0.32 1.24; H(l) -0.58 0.08 0.35; H(l) -1.72 4.42 1.31"}}, "notes": ["The two faces' tops are bound in unlike ways, so their difference includes a change of path.", "In RPBE the reactant lies above the free molecule at this structure, so barriers and rates from that state mean little there."], "notes_on_the_results": {"doubts": ["TiCpCl3*, with the layer, moves an atom of the slab by about 1.31 Å, so it doesn't simply lie on the face as that was cut.", "The top, with the layer, moves an atom of the slab by about 1.3 Å, so it doesn't simply lie on the face as that was cut."]}, "run_times": ["a search for a fragment's layers with the learned potential PET-MAD (104 atoms): 2,263 s on 16 vCPUs (AMD EPYC).", "anneals by molecular dynamics, and relaxations with a learned potential, and not DFT (91 atoms): 90 s on one shared H100.", "relaxations with a learned potential, and not DFT (91 atoms): 2 s on one shared H100.", "rev-vdW-DF2 relaxation of a slab in our DFT code, 5 runs (91 atoms): 52 to 82 s each on 16 vCPUs (AMD EPYC, Intel Xeon).", "rev-vdW-DF2 single point on a slab in our DFT code, with a search for lower electronic states, 3 runs (91 atoms): 29 to 456 s each on 16 vCPUs (AMD EPYC, Intel Xeon).", "a search for a fragment's poses with the learned potential PET-MAD (86 atoms): 881 s on 16 vCPUs (AMD EPYC).", "a search for a step's saddles with the learned potential PET-MAD, 2 runs (86 to 105 atoms): 1,390 to 2,500 s each on 16 vCPUs (AMD EPYC, Intel Xeon).", "a search for a fragment's poses among spectators with the learned potential PET-MAD (105 atoms): 1,045 s on 16 vCPUs (Intel Xeon).", "rev-vdW-DF2 search for a saddle and its ends in our DFT code, with the learned potential PET-MAD choosing the steps (105 atoms): 1,656 s on 16 vCPUs (AMD EPYC).", "r²SCAN+rVV10 single point on a slab in our DFT code, with a search for lower electronic states (91 atoms): 250 s on 16 vCPUs (Intel Xeon).", "optB88-vdW single point on a slab in our DFT code, with a search for lower electronic states (91 atoms): 84 s on 16 vCPUs (Intel Xeon).", "RPBE single point on a slab in our DFT code, with a search for lower electronic states (91 atoms): 37 s on 16 vCPUs (AMD EPYC).", "rev-vdW-DF2 single point on a slab in our DFT code, with a search for lower electronic states (105 atoms): 116 s on 32 vCPUs (AMD EPYC).", "r²SCAN+rVV10 single point on a slab in our DFT code, with a search for lower electronic states (105 atoms): 194 s on 32 vCPUs (AMD EPYC).", "optB88-vdW single point on a slab in our DFT code, with a search for lower electronic states (105 atoms): 240 s on 32 vCPUs (Intel Xeon).", "RPBE single point on a slab in our DFT code, with a search for lower electronic states (105 atoms): 101 s on 32 vCPUs (AMD EPYC).", "rev-vdW-DF2 force constants of an adsorbate by finite differences in our DFT code, 3 runs (105 atoms): 513 to 939 s each on 16 vCPUs (AMD EPYC, Intel Xeon)."]}